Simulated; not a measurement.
{"formula": "AlTe", "space_group": "C2/m", "property": "Bader charges", "method": {"name": "r²SCAN+rVV10, with Bader's analysis of the density", "program": "our DFT code", "known_error": "In our tests on over 100 crystals, our DFT code's and VASP's mean charges of an element differed by 0.01 e in the median, and by about 0.3 e at most, in perchlorates, where our DFT code's match a calculation with all the electrons."}, "notes": ["A Bader charge is not an oxidation state: in a salt it's usually smaller, and in an alloy it also counts how the atoms share the space.", "Our own script averages the atoms' charges, and gives any maximum of the density on a bond between two like atoms of a non-metal or metalloid to those atoms.", "The values leave out spin–orbit coupling.", "The remaining notes are on the crystal's structure and ground state.", "The gap in r²SCAN+rVV10 is typically 20 to 30% too narrow, by our tests."], "caution": "Some of these results are doubtful; see the notes after them.", "structure": {"cell": {"a": 17.989, "b": 4.093, "c": 10.701, "beta": 106.44}, "sites": [["Al", "4i", 0.0656, 0, 0.0864], ["Al", "4i", 0.255, 0, 0.6962], ["Al", "4i", 0.3592, 0, 0.5782], ["Te", "4i", 0.0451, 0, 0.3265], ["Te", "4i", 0.3432, 0, 0.3234], ["Te", "4i", 0.344, 0, 0.9431]], "relaxed_in": "r²SCAN+rVV10", "starting_structure": "a calculated one from the Alexandria database"}, "values": {"mean_charges_e": {"Al": null, "Te": -1.34}, "mean_basin_volumes_Å3": {"Al": 11.0, "Te": 49.0}, "electrons_outside_the_atoms_per_formula_unit": null}, "ground_state": {"method": "r²SCAN+rVV10", "program": "our DFT code", "energy_above_hull_meV_per_atom": 3, "magnetic_order": "none"}, "notes_on_the_results": {"notes": ["The density has maxima away from the nuclei, whose 0.35 electrons per formula unit belong to no atom.", "Some are so faint that a small change of the density could remove them. Al has +1.69 e with them and about +1.34 without, so its charge is not settled.", "The basins leave out 5% of the cell, where the density is under 0.001 electrons per bohr³ or belongs to no atom.", "The remaining notes are on the crystal's structure and ground state.", "An estimate puts this formula's other structure higher. It rests on a stored DFT result in our DFT code's r²SCAN, shifted by a fit to the scale of our DFT code's r²SCAN+rVV10. Only the shift depends on a structure that a learned potential relaxed."]}, "run_times": {"this_property": ["Our DFT code, r²SCAN+rVV10 single point with Bader charges (12 atoms, 120 k-points): 14 s on 16 vCPUs (AMD EPYC)."]}}